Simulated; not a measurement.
{"formula": "La2CuZn", "space_group": "Fm-3m", "property": "optical response and colour of a metal", "method": {"name": "r²SCAN", "program": "dft", "known_error": "In our tests on 21 metals, its reflectance near 633 nm missed the measured one by 4 percentage points in the median, but by 19 to 28 in copper, TiN and AuAl₂, and in an earlier test by 38 in VN."}, "notes": ["The spectrum is that of independent particles, without local fields or spin–orbit coupling. The free electrons' damping isn't calculated, but taken as 0.1 eV. The transitions between bands are smeared by 0.1 eV, and their lifetimes, which would smooth peaks and dips, are left out.", "A reflectance is a flat surface's at normal incidence, and the colour is that of its mirror reflection in daylight. They and ε are means over polarisations. The film is free-standing and has that mean ε, and the sunlight is AM1.5G. The sphere is far smaller than the wavelength, and a value for a range is a mean over photon energy. The dip is the lowest clear local minimum from 390 to 750 nm, and its place is only rough.", "r²SCAN puts the filled d bands of Cu too high, so any transitions from them begin too low, in a true metal by some tenths of an eV. r²SCAN misplaces the f levels of La, so the transitions from or to them are unreliable.", "The lowest plasmon is taken as the first energy at which ε₁ rises through zero with an ε₂ under 2, or under 5 if that zero is sharp. The strongest peak of energy loss can lie far higher. Over 8 eV ε₁ often grazes zero, so the plasmon can be many eV wide, and another zero could have counted. Its energy hasn't been tested against measurement."], "values": {"unscreened_plasma_energy_of_free_electrons_eV": 4.74, "lowest_plasmon_eV": 11.62, "interband_onset_eV": null, "reflectance_percent": {"450 nm": 56, "550 nm": 57, "633 nm": 55, "650 nm": 54}, "permittivity_at_633_nm": {"ε1": -2.1, "ε2": 19}, "dip_in_reflectance": {"wavelength_nm": 660, "reflectance_percent": 54}, "interband_ε2": {"0.5 eV": 38, "0.75 eV": 30, "1 eV": 21, "1.25 eV": 25, "1.5 eV": 24, "2 eV": 19, "3 eV": 8.8, "5 eV": 5.8}, "plasmonic_quality_−ε1/ε2_at_633_nm": 0.11, "colour_CIELAB": {"L*": 81, "a*": -4, "b*": 2, "C*": 5}, "sunlight_absorbed_by_an_opaque_piece_percent": 39, "daylight_through_a_10_nm_film_percent": 25, "absorption_of_a_small_sphere_in_water_um2_per_um3": {"400 to 700 nm": 21, "700 to 1350 nm": 6.3}, "mean_interband_ε2_from_800_to_2500_nm": 26}, "structure": {"cell": {"a": 7.412}, "sites": [["La", "8c", 0.25, 0.25, 0.25], ["Cu", "4a", 0, 0, 0], ["Zn", "4b", 0.5, 0.5, 0.5]], "relaxed_in": "r²SCAN", "starting_structure": "a calculated one from the Alexandria database"}, "ground_state": {"method": "r²SCAN", "program": "dft", "energy_above_hull_meV_per_atom": 43, "magnetic_order": "none"}, "notes_on_the_results": {"notes": ["The mean ε₁ first rises through zero at 3.94 eV, but with an ε₂ of 6.9 that is too damped to count as a plasmon. The lowest zero that is sharp, or has little loss, is the plasmon at 11.62 eV.", "Up to 8 eV, the mean ε₂ of the transitions between bands has a local peak of 9.6 at 4.5 eV. It is already over 1 at 0.3 eV, the lowest energy that is looked at, so no onset is given. A clear window, in which it stays under 1 just above the plasmon, is looked for only where the plasmon lies under 5 eV.", "Between 0.5 and 5 eV, a small sphere of it in water absorbs with its most prominent peak at 4.94 eV, where its cross-section for each volume is 86 μm² per μm³ and ε is −2.2 + 5.9i. The sphere's plasmon needs ε₁ near −3.5 and a small ε₂.", "The remaining notes are on the crystal's structure and ground state.", "Another structure of this formula, one built by analogy with a form of Tb₂CuZn, in space group P4/mmm, lies 12 meV per atom below the crystal."]}, "run_times": {"this_property": ["r²SCAN single point with independent-particle optics (4 atoms, 9×9×9 k-mesh, 82 bands, k·p interpolation between the k-points): 39 s on 4 vCPUs (Intel Xeon)."]}}